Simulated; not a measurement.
{"formula": "Rh3Zn", "space_group": "Cmmm", "property": "relaxed structure and formation energy", "method": {"name": "r²SCAN", "program": "dft", "known_error": "On alloys and other crystals with few anions or none in our tests, it missed measured formation enthalpies by 0.05 eV per atom and volumes by 1.5% on average. Its competing phases and elements may have used any of our builds. Put on one zero, their energies agreed within 0.13 meV per atom in nine of ten, but about one magnetic run in fifty ended in another state."}, "notes": ["A learned potential took the relaxation's first steps, and DFT finished it. No distortion of lower symmetry was looked for, except any that an order of spins or orbitals brings, so the crystal may be unstable against one.", "The hull is built from a list of measured and predicted phases of these elements, in the same method. Most of those were relaxed by a learned potential and then loosely by DFT, which in a few left the potential's cell as it was.", "In our tests the cohesive energies of 22 transition metals missed by 0.4 eV per atom on average, and a compound carries its elements' errors in proportion.", "The states at the Fermi level are averaged over about 0.1 eV.", "A label such as Rh1 counts that element's sites, in the structure's order.", "The formation energy is relative to fcc Rh and hcp Zn."], "values": {"formation_energy_eV_per_atom": -0.161, "energy_above_hull_meV_per_atom": 57, "cohesive_energy_eV_per_atom": 4.61, "band_gap_eV": 0.0, "states_at_fermi_level_per_eV_per_atom": 0.84, "unenhanced_sommerfeld_coefficient_mJ_per_K2_per_mol_of_atoms": 1.98, "density_g_per_cm3": 11.39, "volume_Å3_per_atom": 13.63, "magnetic_order": "none", "dimensions_of_bonding": 3, "is_polar": false, "nearest_neighbours_Å": {"Rh–Rh": 2.67, "Rh–Zn": 2.67}, "neighbours": {"Rh1": "2 Zn at 2.67 Å and 10 Rh (8 at 2.68 and 2 at 2.70 Å) [cuboctahedron]", "Rh2": "8 Rh (2 at 2.67, 4 at 2.68 and 2 at 2.70 Å) and 4 Zn at 2.68 Å [cuboctahedron]", "Zn": "10 Rh (2 at 2.67 and 8 at 2.68 Å) and 2 Zn at 2.70 Å [cuboctahedron]"}, "lowest_mixture_of_other_formulas": [{"formula": "RhZn", "space_group": "Pm-3m", "share_of_atoms": 0.5, "formation_energy_eV_per_atom": -0.436, "structure_is_from": "the Materials Project"}, {"formula": "Rh", "share_of_atoms": 0.5}], "energy_above_that_mixture_meV_per_atom": 57}, "structure": {"cell": {"a": 5.331, "b": 7.583, "c": 2.697}, "sites": [["Rh", "2a", 0, 0, 0], ["Rh", "4f", 0.25, 0.25, 0.5], ["Zn", "2b", 0.5, 0, 0]], "relaxed_in": "r²SCAN", "before_relaxation": {"source": "a calculated one from the Alexandria database", "space_group": "Cmmm", "cell": {"a": 5.379, "b": 7.664, "c": 2.737}, "sites": [["Rh", "2a", 0, 0, 0], ["Rh", "4f", 0.25, 0.25, 0.5], ["Zn", "2b", 0.5, 0, 0]]}}, "notes_on_the_results": {"notes": ["Another structure of this formula, one from the Materials Project in space group I4/mmm, lies 41 meV per atom below the crystal. That structure has a formation energy of −0.202 eV per atom and 13.6 Å³ per atom, and is listed with 4 atoms in its primitive cell. On its own mesh of k-points, that structure's gap is zero in r²SCAN.", "No lower state came from starting with parallel or opposed spins."]}, "run_times": {"relaxation_and_ground_state": ["The learned potential PET-MAD, first guess at the structure, which DFT may not use (4 atoms): 10 s on 4 vCPUs (AMD EPYC).", "r²SCAN single point, 10 runs: from 7 s (4 atoms, 150 k-points, spin-polarised) to 31 s (8 atoms, 300 k-points, spin-polarised, light settings) on 4 vCPUs (Intel Xeon), summing to 3.4 min.", "r²SCAN relaxation (4 atoms, 704 k-points, 6 steps): 14 s on 4 vCPUs (Intel Xeon).", "r²SCAN relaxation (4 atoms, 3,920 k-points, 5 steps): 17 s on 16 vCPUs (Intel Xeon).", "r²SCAN single point with band energies (4 atoms, 864 k-points, bands at 580 k-points): 23 s on 4 vCPUs (Intel Xeon).", "Together these used 21 vCPU-minutes."]}}